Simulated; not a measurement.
{"formula": "K2Co(SeO3)2", "space_group": "C2/m", "property": "electronic permittivity and Born charges", "method": {"name": "HSE06 perturbation theory, with the ions held, on the structure from r²SCAN+U (U = 2.3 eV on Co), in its magnetic order and averaged over that order's domains", "program": "dft", "known_error": "In our tests of HSE06 on 15 magnetic insulators, beside four in which it gave no value or didn't finish, the electronic permittivity was typically 6% from the measured one, and no crystal's mean error was much over 10%, except in two compounds of Eu, whose values were 20 and 51% too high."}, "notes": ["The indices and the reflectance, at normal incidence, hold well below the gap and above the vibrations, and the polarisability is by Clausius and Mossotti's relation. A single permittivity is a mean over directions, and the single index and the reflectance follow from the mean electronic permittivity. The principal indices are listed lowest first, and the birefringence is their spread.", "Tensors have x along a and y in the plane of a and b, and a Born tensor is that of the atom at its site's listed position, with a row for each direction of the field. An element's sites are numbered in the structure's order.", "The structure's stability wasn't tested in HSE06.", "The remaining notes are on the crystal's structure and ground state.", "In our tests on oxides, the gap in r²SCAN with a U missed measured ones by 0.5 eV on average, and was about as often too wide as too narrow.", "r²SCAN+U can choose the wrong magnetic order, or give one to a crystal that really has none."], "structure": {"cell": {"a": 9.587, "b": 5.515, "c": 6.942, "beta": 117.13}, "sites": [["K", "4i", 0.1939, 0, 0.5824], ["Co", "2a", 0, 0, 0], ["Se", "4i", 0.3696, 0, 0.107], ["O", "4i", 0.2496, 0, 0.2266], ["O", "8j", 0.0104, 0.2579, 0.7785]], "relaxed_in": "r²SCAN+U (U = 2.3 eV on Co)", "starting_structure": "a calculated one from the Materials Project"}, "values": {"electronic_permittivity": 3.03, "refractive_index": 1.74, "principal_refractive_indices": [1.605, 1.801, 1.81], "birefringence": 0.204, "reflectance_below_the_gap": 0.073, "electronic_polarisability_Å3_per_formula_unit": 15.7, "electronic_permittivity_tensor": [[3.24, 0, -0.02], [0, 3.27, 0], [-0.02, 0, 2.58]], "born_charges_e": [{"site": "K", "mean": 1.28, "tensor": [[1.19, 0, 0], [0, 1.19, 0], [0, 0, 1.45]]}, {"site": "Co", "mean": 2.35, "tensor": [[2.72, 0, -0.1], [0, 2.79, 0], [-0.06, 0, 1.53]]}, {"site": "Se", "mean": 2.41, "tensor": [[3.03, 0, -0.04], [0, 3.03, 0], [-0.04, 0, 1.16]]}, {"site": "O1", "mean": -1.61, "tensor": [[-2.59, 0, 0.54], [0, -1.1, 0], [0.07, 0, -1.14]]}, {"site": "O2", "mean": -1.63, "tensor": [[-1.5, -0.64, -0.22], [-0.64, -2.26, -0.4], [0, -0.01, -1.12]]}]}, "ground_state": {"method": "r²SCAN+U", "program": "dft", "energy_above_hull_meV_per_atom": 0, "magnetic_order": "antiferromagnetic"}, "notes_on_the_results": {"notes": ["The remaining notes are on the crystal's structure and ground state.", "The crystal's structure is within 0.1 Å of space group R-3m."]}, "run_times": {"this_property": ["HSE06 single point (22 atoms, 8 k-points, spin-polarised): 17 min on 16 vCPUs (Intel Xeon).", "HSE06 DFPT permittivity and Born charges with their ground state (22 atoms, 8 k-points, further k-points of its own for the field's response, spin-polarised): 9.7 min on 16 vCPUs (Intel Xeon).", "Together these used 7.1 vCPU-hours."]}}